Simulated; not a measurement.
{"formula": "EuHgPb", "space_group": "P6_3mc", "property": "Mössbauer parameters", "of": {"nucleus": "151Eu"}, "method": {"name": "r²SCAN", "program": "dft", "known_error": "In our tests its isomer shifts missed 26 measured ones by 1.3 mm/s on average, of a range of 14."}, "notes": ["The parameters are for atoms at rest. Velocities are for the γ ray of 21.54 keV. The coupling is eQVzz, for the ground level's tabulated quadrupole moment Q of +903 mb (Stone, IAEA, INDC(NDS)-0833, 2021).", "The isomer shift is against EuF₃, from the density at the nucleus by a straight line that is fitted to the measured shifts of 26 sites. It spreads the shifts of Eu(II) about half as widely again as they are measured. For Eu(III) it has held only in oxides and a fluoride. Beside Cl and Br, r²SCAN left that ion partly divalent, and its shift 4 mm/s too low. We haven't compared this nucleus's calculated couplings with measured ones.", "Spin–orbit coupling is left out, which can move the gradients at and beside Eu, Hg and Pb. In our tests it moved some heavy elements' by next to nothing, and Bi's in Bi₂Se₃ by over half.", "The gradients are those of the magnetic state, whose order, uneven filling of the orbitals or slight distortion can give a site a gradient or an asymmetry that the structure's symmetry forbids.", "In a metal, Eu that is really trivalent or of intermediate valence can come out too nearly divalent, with a shift that is several mm/s too low.", "A range runs over a site's atoms, which the magnetic state makes differ.", "The remaining notes are on the crystal's structure and ground state.", "r²SCAN puts Eu's filled 4f levels too high, which narrows the gap of a compound of divalent Eu or closes it, and its volume can be 5% too small.", "r²SCAN can choose the wrong magnetic order in a metal."], "caution": "The crystal's structure or ground state is in some doubt; see the notes after the results.", "structure": {"cell": {"a": 5.019, "c": 8.026}, "sites": [["Eu", "2a", 0, 0, 0], ["Hg", "2b", "1/3", "2/3", 0.1895], ["Pb", "2b", "1/3", "2/3", 0.7851]], "relaxed_in": "r²SCAN", "starting_structure": "a calculated one from the Materials Project"}, "values": {"sites": {"Eu": {"isomer_shift_mm_per_s": -11.2, "quadrupole_coupling_mm_per_s": {"from": 1.38, "to": 1.47}, "Vzz_1e21_V_per_m2": {"from": 1.1, "to": 1.17}, "asymmetry": {"from": 0.08, "to": 0.13}, "Vzz_axis": "along c"}}}, "ground_state": {"method": "r²SCAN", "program": "dft", "energy_above_hull_meV_per_atom": 0, "magnetic_order": "antiferromagnetic", "kind_of_order_is_decided_in_this_method": false}, "notes_on_the_results": {"notes": ["No hyperfine field is given, since in our tests at Eu and Gd its contact part was 3 to 8 times the whole measured field.", "The remaining notes are on the crystal's structure and ground state.", "Learned potentials relaxed some other structures of this formula and put them higher, and DFT didn't calculate them, so one may still be lower.", "The magnetic order is undecided, since the lowest states are too close to rank with confidence.", "Spin–orbit coupling takes the ground state's density of states at the Fermi level from 0.17 to 0.23 per eV per atom."]}, "run_times": {"this_property": ["r²SCAN single point with electric field gradients, 2 runs (24 atoms, spin-polarised): 2.2 min (120 k-points) and 4.2 min (288 k-points) on 16 vCPUs (AMD EPYC)."]}}